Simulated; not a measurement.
{"formula": "BiRhTe", "space_group": "P2_13", "property": "effective masses", "method": {"name": "r²SCAN without spin–orbit coupling or phonons, as the bare bands' conductivity masses, averaged over each edge's carriers at 300 K", "program": "The DFT code and BoltzTraP2 26.3.1", "known_error": "We have no test on the edges of a gap that may lie between d levels, whose masses depend strongly on the functional."}, "notes": ["The distance to the next band is the least at one k-point, among the states within 0.1 eV of the edge.", "Spin–orbit coupling on its heavy atoms can change the masses markedly.", "Coordinates of k are in the reciprocal axes of the conventional cell.", "The remaining notes are on the crystal's structure and ground state.", "The ground state's two gaps alone don't show whether spin–orbit coupling has inverted the bands.", "Without spin–orbit coupling, the gap in r²SCAN of a compound of Pb, Bi or Po can be far wider than the real one, as it is in PbTe and Bi₂Te₃."], "caution": "Some of these results are doubtful; see the notes after them.", "values": {"electron_mass_mₑ": 1.2, "electron_density_of_states_mass_mₑ": 2.8, "effective_density_of_conduction_states_at_300_K_per_cm3": 1.2e+20, "conduction_bottom_at": "near k = (0.06, 0, 0)", "distance_to_the_next_conduction_band_eV": 0.0, "hole_mass_mₑ": 0.29, "hole_density_of_states_mass_mₑ": 1.5, "effective_density_of_valence_states_at_300_K_per_cm3": 4.7e+19, "valence_top_at": "near k = (0.36, 0.31, 0.03)", "distance_to_the_next_valence_band_eV": 0.42}, "structure": {"cell": {"a": 6.567}, "sites": [["Bi", "4a", 0.1188, 0.1188, 0.1188], ["Rh", "4a", 0.7561, 0.7561, 0.7561], ["Te", "4a", 0.3767, 0.3767, 0.3767]], "relaxed_in": "r²SCAN", "starting_structure": "a calculated one from the Materials Project"}, "ground_state": {"method": "r²SCAN", "program": "dft", "energy_above_hull_meV_per_atom": 0, "magnetic_order": "none"}, "notes_on_the_results": {"notes": ["Spin–orbit coupling may invert these bands, which would make these masses false."]}, "run_times": {"this_property": ["r²SCAN single point with band energies, 2 runs (12 atoms, 5×5×5 k-mesh): 11 s (bands at 2 k-points) and 15 s (bands at 22 k-points) on 4 vCPUs (AMD EPYC).", "r²SCAN single point with band energies, 5 runs (12 atoms, 5×5×5 k-mesh): from 22 s (bands at 135 k-points) to 43 s (bands at 320 k-points) on 16 vCPUs (AMD EPYC), summing to 2.6 min.", "BoltzTraP2, band interpolation and Boltzmann transport (12 atoms, 6 bands, 614 irreducible k-points): 22 s on 4 vCPUs (AMD EPYC).", "Together these used 45 vCPU-minutes."]}}